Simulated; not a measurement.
{"formula": "SrLa4As5", "space_group": "Immm", "property": "electric field gradients and quadrupole couplings", "method": {"name": "r²SCAN+rVV10", "program": "dft", "known_error": "In our tests on 74 crystals, 83 quadrupole couplings of various elements lay typically 10% from the measured ones, and within 25% four times in five, though small ones can be far off."}, "notes": ["The gradients are for atoms at rest. Vzz is the tensor's principal value of largest size. A coupling is the size of eQVzz/h, for the isotope's tabulated quadrupole moment Q (Stone, IAEA, INDC(NDS)-0833, 2021). A site's number counts its element's sites in the structure's order."], "caution": "Some of these results are doubtful; see the notes after them.", "values": {"sites": {"Sr": {"Vzz_1e21_V_per_m2": -2.38, "asymmetry": 0.6, "isotope": "87Sr", "quadrupole_coupling_size_MHz": 17.5, "highest_NQR_line_MHz": 2.84}, "La1": {"Vzz_1e21_V_per_m2": 1.12, "asymmetry": 0.92, "isotope": "139La", "quadrupole_coupling_size_MHz": 5.57, "highest_NQR_line_MHz": 1.08}, "La2": {"Vzz_1e21_V_per_m2": 0.82, "asymmetry": 0.88, "isotope": "139La", "quadrupole_coupling_size_MHz": 4.09, "highest_NQR_line_MHz": 0.805}, "As1": {"Vzz_1e21_V_per_m2": -0.96, "asymmetry": 0.25, "Vzz_axis": "along b (towards a neighbouring Sr)", "isotope": "75As", "quadrupole_coupling_size_MHz": 7.22, "highest_NQR_line_MHz": 3.65}, "As2": {"Vzz_1e21_V_per_m2": 1.15, "asymmetry": 0.37, "Vzz_axis": "along b (towards a neighbouring La)", "isotope": "75As", "quadrupole_coupling_size_MHz": 8.63, "highest_NQR_line_MHz": 4.41}, "As3": {"Vzz_1e21_V_per_m2": -1.07, "asymmetry": 0.85, "Vzz_axis": "along b (towards a neighbouring La)", "isotope": "75As", "quadrupole_coupling_size_MHz": 8.05, "highest_NQR_line_MHz": 4.49}}}, "structure": {"cell": {"a": 4.382, "b": 6.184, "c": 21.951}, "sites": [["Sr", "2a", 0, 0, 0], ["La", "4i", 0, 0, 0.2003], ["La", "4i", 0, 0, 0.4013], ["As", "2d", 0.5, 0, 0.5], ["As", "4j", 0.5, 0, 0.1055], ["As", "4j", 0.5, 0, 0.3013]], "relaxed_in": "r²SCAN+rVV10", "starting_structure": "a calculated one from the Alexandria database"}, "ground_state": {"method": "r²SCAN+rVV10", "program": "dft", "energy_above_hull_meV_per_atom": 61, "magnetic_order": "none"}, "notes_on_the_results": {"notes": ["At As1, a coarser mesh of k-points changes the gradient by 5%.", "At As3, a coarser mesh of k-points changes the gradient by 6%.", "By Löwdin's projections, As1's p orbital along the axis of Vzz holds 1.37 electrons, and the two across it 1.29 each on average; As2's p orbital along the axis of Vzz holds 1.29 electrons, and the two across it 1.32 each on average; As3's p orbital along the axis of Vzz holds 1.32 electrons, and the two across it 1.31 each on average. These counts move charge from anions to cations, so they compare only between sites with like neighbours, and to about 0.03 electron. In our tests an imbalance of under 0.2 electron followed the gradient poorly.", "At Sr, La1 and La2, a coarser mesh of k-points may change the gradient by up to a quarter, or by 0.04 × 10²¹ V/m² where it is small.", "Where the asymmetry is near 1, Vzz's sign and axis say little."]}, "run_times": {"this_property": ["r²SCAN+rVV10 single point with electric field gradients, 2 runs (10 atoms): 22 s (640 k-points) and 37 s (1,620 k-points) on 16 vCPUs (AMD EPYC).", "r²SCAN+rVV10 single point (10 atoms, 336 k-points): 20 s on 16 vCPUs (AMD EPYC).", "Together these used 21 vCPU-minutes."]}}